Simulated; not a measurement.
{"formula": "C10H10Br2Cu2N2", "space_group": "P-1", "property": "relaxed structure and formation energy", "method": {"name": "r²SCAN+rVV10", "program": "dft", "known_error": "On molecular and organic crystals with hydrogen in our tests, none with a Hubbard U, it put 14 formation energies 0.1 eV per atom below their measured enthalpies, and made volumes 5% too small, on average. Its competing phases and elements may have used any of our builds. Put on one zero, their energies agreed within 0.13 meV per atom in nine of ten, but about one magnetic run in fifty ended in another state."}, "notes": ["The hull is built from a list of measured and predicted phases of these elements, in the same method. Most of those were relaxed by a learned potential and then loosely by DFT, which in a few left the potential's cell as it was.", "In our tests the cohesive energies of 22 transition metals missed by 0.4 eV per atom on average, and a compound carries its elements' errors in proportion.", "The formation energy leaves out zero-point energy, which matters with so much hydrogen.", "An organic compound can lie far above the hull and still keep, since its bonds change only over high barriers.", "The groups are judged by their atoms' distances, and leave out bonds to metals.", "A label such as N1 counts that element's sites, in the structure's order.", "The formation energy is relative to N₂ molecules, H₂ molecules, fcc Cu, graphite and solid Br₂.", "Our list of phases has no other structure of this formula, so none was compared.", "r²SCAN binds monovalent Cu in halides too weakly against divalent Cu and the metal, by 0.3 to 0.5 eV for each Cu atom in our tests against measurement. So it makes the real CuCl, CuBr and CuI unstable, and halides with less Cu too stable.", "r²SCAN+rVV10 puts Cu's and Ag's filled d levels too high, so such a compound's gap is typically 0.6 to 1.1 eV too narrow, and can close."], "structure": {"cell": {"a": 7.953, "b": 8.91, "c": 9.222, "alpha": 118.73, "beta": 94.11, "gamma": 101.59}, "sites": [["N", "2i", 0.22, 0.0985, 0.3853], ["N", "2i", 0.2149, 0.0666, 0.6752], ["H", "2i", 0.0243, 0.3962, 0.5564], ["H", "2i", 0.02, 0.3722, 0.8021], ["H", "2i", 0.1694, 0.3819, 0.4158], ["H", "2i", 0.1491, 0.3202, 0.9278], ["H", "2i", 0.2477, 0.5036, 0.6382], ["H", "2i", 0.2448, 0.477, 0.8698], ["H", "2i", 0.3338, 0.8553, 0.1448], ["H", "2i", 0.3086, 0.7908, 0.6493], ["H", "2i", 0.4198, 0.6062, 0.1519], ["H", "2i", 0.4051, 0.5722, 0.4013], ["Cu", "2i", 0.1898, 0.1039, 0.1759], ["Cu", "2i", 0.2183, 0.0438, 0.8733], ["C", "2i", 0.1553, 0.3845, 0.5334], ["C", "2i", 0.1471, 0.3509, 0.8268], ["C", "2i", 0.1873, 0.2228, 0.5266], ["C", "2i", 0.184, 0.2067, 0.6727], ["C", "2i", 0.266, 0.96, 0.3899], ["C", "2i", 0.2613, 0.9428, 0.5347], ["C", "2i", 0.3241, 0.8369, 0.2522], ["C", "2i", 0.3102, 0.8004, 0.5363], ["C", "2i", 0.3727, 0.6996, 0.2572], ["C", "2i", 0.3648, 0.6806, 0.3995], ["Br", "2i", 0.064, 0.7937, 0.8921], ["Br", "2i", 0.449, 0.2459, 0.1146]], "relaxed_in": "r²SCAN+rVV10", "before_relaxation": {"source": "a measured one from the Crystallography Open Database", "space_group": "P-1", "cell": {"a": 8.123, "b": 8.917, "c": 9.352, "alpha": 117.06, "beta": 91.02, "gamma": 103.17}, "sites": [["N", "2i", 0.2077, 0.0991, 0.393], ["N", "2i", 0.2394, 0.0754, 0.682], ["H", "2i", 0.035, 0.3908, 0.5798], ["H", "2i", 0.0563, 0.3681, 0.8195], ["H", "2i", 0.1286, 0.3643, 0.4262], ["H", "2i", 0.1743, 0.32, 0.92], ["H", "2i", 0.2324, 0.4816, 0.6028], ["H", "2i", 0.2551, 0.4592, 0.8626], ["H", "2i", 0.2946, 0.8429, 0.1567], ["H", "2i", 0.3422, 0.8048, 0.6372], ["H", "2i", 0.3811, 0.6171, 0.1609], ["H", "2i", 0.4039, 0.5955, 0.4004], ["Cu", "2i", 0.1778, 0.1135, 0.1847], ["Cu", "2i", 0.251, 0.0504, 0.8826], ["C", "2i", 0.141, 0.3783, 0.5353], ["C", "2i", 0.1682, 0.3516, 0.834], ["C", "2i", 0.1828, 0.2201, 0.5306], ["C", "2i", 0.1978, 0.2083, 0.6788], ["C", "2i", 0.2567, 0.9615, 0.3945], ["C", "2i", 0.2731, 0.9503, 0.5394], ["C", "2i", 0.3012, 0.8351, 0.2535], ["C", "2i", 0.3303, 0.812, 0.5405], ["C", "2i", 0.354, 0.7016, 0.2563], ["C", "2i", 0.3683, 0.6887, 0.4003], ["Br", "2i", 0.0658, 0.7978, 0.8882], ["Br", "2i", 0.4487, 0.2454, 0.123]]}}, "values": {"formation_energy_eV_per_atom": -0.104, "energy_above_hull_meV_per_atom": 198, "cohesive_energy_eV_per_atom": 4.77, "band_gap_eV": 0.97, "gap_is_direct": false, "least_direct_gap_eV": 0.99, "density_g_per_cm3": 2.69, "volume_Å3_per_atom": 10.59, "magnetic_order": "none", "covalent_groups_of_non_metals_per_formula_unit": {"C10H10N2": 1}, "dimensions_of_bonding": 1, "is_polar": false, "nearest_neighbours_Å": {"H–C": 1.08, "N–C": 1.33, "N–Cu": 1.93, "Cu–Br": 2.41}, "neighbours": {"N1 and N2": "2 C at 1.33 to 1.37 Å (117° apart) and 1 Cu at 1.93 to 1.95 Å", "H1, H2, H3, H4, H5, H6, H7, H8, H9 and H10": "1 C at 1.08 to 1.10 Å", "Cu1": "1 N at 1.95 Å, 3 Br (1 at 2.44, 1 at 2.53 and 1 at 2.66 Å) and 1 Cu at 2.61 Å [CuNBr₃ tetrahedron, angles 89 to 119°]", "Cu2": "1 N at 1.93 Å, 2 Br at 2.41 Å and 1 Cu at 2.61 Å [CuNBr₂, with angles of 112, 118 and 128°]", "C1 and C2": "3 H at 1.09 to 1.10 Å and 1 C at 1.48 to 1.49 Å", "C3, C4, C5 and C6": "1 N at 1.33 to 1.37 Å and 2 C at 1.41 to 1.49 Å", "C7, C8, C9 and C10": "1 H at 1.08 to 1.09 Å and 2 C at 1.37 to 1.41 Å (C–C–C 120°)", "Br1": "3 Cu (1 at 2.41, 1 at 2.53 and 1 at 2.66 Å)", "Br2": "2 Cu at 2.41 and 2.44 Å (65° apart)"}, "shortest_distances_of_other_pairs_Å": {"Cu–C": 2.87}, "lowest_mixture_of_other_formulas": [{"formula": "NH4Br", "space_group": "P-43m", "share_of_atoms": 0.462, "formation_energy_eV_per_atom": -0.6, "structure_is_from": "the Materials Project"}, {"formula": "C", "share_of_atoms": 0.365}, {"formula": "CH4", "space_group": "I-43m", "share_of_atoms": 0.096, "formation_energy_eV_per_atom": -0.258, "structure_is_from": "the Materials Project"}, {"formula": "Cu", "share_of_atoms": 0.077}], "energy_above_that_mixture_meV_per_atom": 198}, "measured": ["Measured at 203 K: a = 8.123 Å, b = 8.917 Å, c = 9.352 Å, α = 117.06°, β = 91.02° and γ = 103.17° (Inorganic Chemistry, 2001; COD 4320625). The relaxed volume is 5.3% smaller. In the measured cell, the relaxed fractional coordinates put every atom but H within 0.27 Å of its measured place, and every H within 0.37 Å. A measured place of H is often rough, above all where it was found with X-rays, which hardly see H and put it too near the atom that it is bonded to."], "notes_on_the_results": {"notes": ["DFT reaches this structure both by itself and after a learned potential has taken the relaxation's first steps. No distortion of lower symmetry was looked for, except any that an order of spins or orbitals brings, so the crystal may be unstable against one.", "Its volume ends 5% smaller than in the measured structure from which it began. The calculation leaves out thermal and zero-point expansion.", "Through its 1 N and 3 Br, Cu1 shares edges with 2 Cu, and a corner with 1 Cu (Cu–Br–Cu 79°). Through its 1 N and 2 Br, Cu2 shares an edge with 1 Cu, and a corner with 1 Cu (Cu–Br–Cu 79°). That count leaves out C.", "The strongest bonds, judged by their lengths, form chains, and the shortest contact between those is H–H at 2.32 Å. Between atoms other than H it is N–C at 3.35 Å.", "No lower state came from starting with parallel or opposed spins.", "The band gap is indirect, from the zone-boundary point k = (0, 0.5, −0.5) to the zone-boundary point k = (0.5, 0, −0.5). The least direct gap lies at the zone-boundary point k = (0.5, 0, −0.5). Here k is in the reciprocal axes of the conventional cell."]}, "run_times": {"relaxation_and_ground_state": ["The learned potential PET-MAD, first guess at the structure, which DFT may not use (52 atoms): 27 s on 4 vCPUs (Intel Xeon).", "r²SCAN+rVV10 single point, 5 runs (52 atoms): from 14 s (36 k-points, light settings) to 40 s (36 k-points, spin-polarised, light settings) on 16 vCPUs, summing to 2.2 min.", "r²SCAN+rVV10 relaxation, 6 runs (52 atoms): from 14 s (3×3×3 k-mesh, 2 steps) to 79 s (36 k-points, 16 steps) on 16 vCPUs (AMD EPYC), summing to 3.7 min.", "r²SCAN+rVV10 single point with band energies, 2 runs (52 atoms, 48 k-points): 25 s (bands at 53 k-points) and 66 s (bands at 156 k-points) on 16 vCPUs (AMD EPYC).", "Together these used 2.0 vCPU-hours."]}}